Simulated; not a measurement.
{"formula": "BaGdO3", "space_group": "R-3c", "property": "electric field gradients and quadrupole couplings", "method": {"name": "r²SCAN", "program": "dft", "known_error": "In our tests on 74 crystals, none a known magnet or with a U, 83 quadrupole couplings lay typically 10% from the measured ones, but small ones can be far off, and in four salts with nearly degenerate d orbitals Fe's Mössbauer splittings were mostly 1.6 to 3 times too large."}, "notes": ["The gradients are for atoms at rest. Vzz is the tensor's principal value of largest size. A coupling is the size of eQVzz/h, for the isotope's tabulated quadrupole moment Q (Stone, IAEA, INDC(NDS)-0833, 2021).", "Spin–orbit coupling is left out, which can move the gradients at and beside Gd. In our tests it moved some heavy elements' by next to nothing, and Bi's in Bi₂Se₃ by over half.", "The gradient at Gd is less sure than the known error says: in our tests on three metals, Gd's was 0.4 to 1.6 times the measured one.", "The gradients are those of the magnetic state, whose order, uneven filling of the orbitals or slight distortion can give a site a gradient or an asymmetry that the structure's symmetry forbids. Where it makes a site's atoms differ, the largest is given. An NQR line leaves out the hyperfine field of that order, which would split it.", "The remaining notes are on the crystal's structure and ground state.", "Without a U, r²SCAN can turn an insulating oxide or halide with moments into a metal.", "r²SCAN can choose the wrong magnetic order in a metal."], "caution": "Some of these results are doubtful; see the notes after them.", "values": {"sites": {"Ba": {"Vzz_1e21_V_per_m2": 6.86, "asymmetry": 0.0, "isotope": "137Ba", "quadrupole_coupling_size_MHz": 39.1, "highest_NQR_line_MHz": 19.6}, "Gd": {"Vzz_1e21_V_per_m2": 4.17, "asymmetry": 0.0, "isotope": "155Gd", "quadrupole_coupling_size_MHz": 128, "highest_NQR_line_MHz": 64.0}, "O": {"Vzz_1e21_V_per_m2": 4.91, "asymmetry": 0.17, "Vzz_axis": "towards a neighbouring Gd", "isotope": "17O", "quadrupole_coupling_size_MHz": 3.04, "highest_NQR_line_MHz": 0.907}}}, "structure": {"cell": {"a": 6.223, "c": 14.969}, "sites": [["Ba", "6a", 0, 0, 0.25], ["Gd", "6b", 0, 0, 0], ["O", "18e", 0.4358, 0, 0.25]], "relaxed_in": "r²SCAN", "starting_structure": "a calculated one from the Alexandria database"}, "ground_state": {"method": "r²SCAN", "program": "dft", "energy_above_hull_meV_per_atom": 122, "magnetic_order": "ferromagnetic"}, "notes_on_the_results": {"notes": ["By Löwdin's projections, O's p orbital along the axis of Vzz holds 1.49 electrons, and the two across it 1.69 each on average. These counts move charge from anions to cations, so they compare only between sites with like neighbours, and to about 0.03 electron. In our tests an imbalance of under 0.2 electron followed the gradient poorly.", "At Ba and Gd, a coarser mesh of k-points may change the gradient by up to a quarter, or by 0.04 × 10²¹ V/m² where it is small."]}, "run_times": {"this_property": ["r²SCAN single point with electric field gradients, 2 runs (10 atoms, spin-polarised): 26 s (11×11×11 k-mesh) and 62 s (2,646 k-points) on 16 vCPUs (AMD EPYC).", "r²SCAN single point (10 atoms, 8×8×8 k-mesh, spin-polarised): 22 s on 16 vCPUs (AMD EPYC).", "Together these used 29 vCPU-minutes."]}}